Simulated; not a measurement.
{"property": "energy of a planar fault in a random alloy", "host": "InP", "host_structure": "zinc-blende", "alloy": "none", "fault": "intrinsic stacking fault on (1 1 1)", "series": ["The intrinsic stacking fault on (1 1 1) in zinc-blende In(1−x)Ga(x)P", "The intrinsic stacking fault on (1 1 1) in zinc-blende In(1−x)Al(x)P"], "definition": "The energy is the excess over the same cell before it slips, for each unit of area. This is a pure end of the alloys' series, in their cell and settings, which are less converged than those of a pure crystal's own record.", "method": "r²SCAN, with plane waves and PAW, in a leaning periodic cell of 144 atoms with no vacuum, and one fault in its 20 Å. Its volume and atoms were relaxed. After each slip the atoms and the cell's height relaxed again. The plane waves faded out smoothly about a cutoff of 360 eV, with Gaussian smearing of 0.02 eV, and energies are taken to zero width. It was relaxed on 2×2×1 k-points, and its energy is on 3×3×1. The DFT code's search for lower electronic states ran on each final structure, and included magnetic ones. HSE06 and PBEsol repeated it as single points on r²SCAN's structures, at 300 and 300 eV. The structures were scaled by 0.995 for PBEsol, which brings the pure host to that functional's own volume. HSE06 took the coarser mesh, and its energies add r²SCAN's change from that to the finer one. There is no spin–orbit coupling, and no vibration or temperature.", "known_errors": "The changes from the pure host missed their check against six measured alloys, of Cu, Ag, Ni and Ge. All fell, as measured, but five fell too far, and the median error was 91% (19 mJ/m²). In Cu that can take the energy below zero, where the measured ones stay positive. The one semiconductor was GeSi, whose measured change is within its own error. Real alloys needn't be random. Denser k-meshes moved three metallic alloys' energies by about 2 mJ/m² or less, which is up to a third of a small one. Six pure metals in this short cell were within 3 mJ/m² of their own records, which is 16% for Ag. Dilute cells from different seeds can be alike, and then understate the error.", "fault_energy_mJ_per_m2": {"r2SCAN": 19.2, "HSE06": 16.4, "PBEsol": 18.6}, "agreement": "The methods agree on the sign. They span 2.8, or 15% of their mean size.", "at_the_fault_r2SCAN": {"on_the_coarser_mesh_mJ_per_m2": 19.1, "expansion_along_the_normal_ang": 0.014, "bonds_across_a_plane": {"In–P": {"count": 36.0, "mean_ang": 2.559}}}, "before_the_slip_r2SCAN": {"a_ang": 5.907, "a_over_the_host's": 1.0, "bonds_in_the_cell": {"In–P": {"count": 288.0, "mean_ang": 2.558}}, "mean_bader_charges_e": {"In": 0.98, "P": -0.97}, "cell_ang": [[12.531, -7.235, 0.0], [0.0, 14.469, 0.0], [0.0, 0.0, 20.462]], "atoms_ang": ["In 2.088 1.206 0.426", "In 4.177 4.823 0.426", "In 6.265 1.206 0.426", "In 8.354 4.823 0.426", "In 10.442 1.206 0.426", "In 0.000 12.058 0.426", "In 2.088 8.440 0.426", "In 4.177 -2.412 0.426", "In 6.265 8.440 0.426", "In 8.354 -2.412 0.426", "In 10.442 -6.029 0.426", "In 0.000 4.823 0.426", "P 2.088 1.206 2.984", "P 4.177 4.823 2.984", "P 6.265 1.206 2.984", "P 8.354 4.823 2.984", "P 10.442 1.206 2.984", "P 0.000 12.058 2.984", "P 2.088 8.440 2.984", "P 4.177 -2.412 2.984", "P 6.265 8.440 2.984", "P 8.354 -2.412 2.984", "P 10.442 -6.029 2.984", "P 0.000 4.823 2.984", "In 4.177 2.412 3.837", "In 6.265 6.029 3.837", "In 8.354 2.412 3.837", "In 10.442 6.029 3.837", "In 0.000 9.646 3.837", "In 2.088 -1.206 3.837", "In 4.177 9.646 3.837", "In 6.265 -1.206 3.837", "In 8.354 -4.823 3.837", "In 10.442 -1.206 3.837", "In 0.000 2.412 3.837", "In 2.088 6.029 3.837", "P 4.177 2.412 6.395", "P 6.265 6.029 6.395", "P 8.354 2.412 6.395", "P 10.442 6.029 6.395", "P 0.000 9.646 6.395", "P 2.088 -1.206 6.395", "P 4.177 9.646 6.395", "P 6.265 -1.206 6.395", "P 8.354 -4.823 6.395", "P 10.442 -1.206 6.395", "P 0.000 2.412 6.395", "P 2.088 6.029 6.395", "In 0.000 0.000 7.247", "In 2.088 3.617 7.247", "In 4.177 0.000 7.247", "In 6.265 3.617 7.247", "In 8.354 0.000 7.247", "In 10.442 3.617 7.247", "In 0.000 7.235 7.247", "In 2.088 10.852 7.247", "In 4.177 7.235 7.247", "In 6.265 -3.617 7.247", "In 8.354 7.235 7.247", "In 10.442 -3.617 7.247", "P 0.000 0.000 9.805", "P 2.088 3.617 9.805", "P 4.177 0.000 9.805", "P 6.265 3.617 9.805", "P 8.354 0.000 9.805", "P 10.442 3.617 9.805", "P 0.000 7.235 9.805", "P 2.088 10.852 9.805", "P 4.177 7.235 9.805", "P 6.265 -3.617 9.805", "P 8.354 7.235 9.805", "P 10.442 -3.617 9.805", "In 2.088 1.206 10.658", "In 4.177 4.823 10.658", "In 6.265 1.206 10.658", "In 8.354 4.823 10.658", "In 10.442 1.206 10.658", "In 0.000 12.058 10.658", "In 2.088 8.440 10.658", "In 4.177 -2.412 10.658", "In 6.265 8.440 10.658", "In 8.354 -2.412 10.658", "In 10.442 -6.029 10.658", "In 0.000 4.823 10.658", "P 2.088 1.206 13.215", "P 4.177 4.823 13.215", "P 6.265 1.206 13.215", "P 8.354 4.823 13.215", "P 10.442 1.206 13.215", "P 0.000 12.058 13.215", "P 2.088 8.440 13.215", "P 4.177 -2.412 13.215", "P 6.265 8.440 13.215", "P 8.354 -2.412 13.215", "P 10.442 -6.029 13.215", "P 0.000 4.823 13.215", "In 4.177 2.412 14.068", "In 6.265 6.029 14.068", "In 8.354 2.412 14.068", "In 10.442 6.029 14.068", "In 0.000 9.646 14.068", "In 2.088 -1.206 14.068", "In 4.177 9.646 14.068", "In 6.265 -1.206 14.068", "In 8.354 -4.823 14.068", "In 10.442 -1.206 14.068", "In 0.000 2.412 14.068", "In 2.088 6.029 14.068", "P 4.177 2.412 16.626", "P 6.265 6.029 16.626", "P 8.354 2.412 16.626", "P 10.442 6.029 16.626", "P 0.000 9.646 16.626", "P 2.088 -1.206 16.626", "P 4.177 9.646 16.626", "P 6.265 -1.206 16.626", "P 8.354 -4.823 16.626", "P 10.442 -1.206 16.626", "P 0.000 2.412 16.626", "P 2.088 6.029 16.626", "In 0.000 0.000 17.478", "In 2.088 3.617 17.478", "In 4.177 0.000 17.478", "In 6.265 3.617 17.478", "In 8.354 0.000 17.478", "In 10.442 3.617 17.478", "In 0.000 7.235 17.478", "In 2.088 10.852 17.478", "In 4.177 7.235 17.478", "In 6.265 -3.617 17.478", "In 8.354 7.235 17.478", "In 10.442 -3.617 17.478", "P 0.000 0.000 20.036", "P 2.088 3.617 20.036", "P 4.177 0.000 20.036", "P 6.265 3.617 20.036", "P 8.354 0.000 20.036", "P 10.442 3.617 20.036", "P 0.000 7.235 20.036", "P 2.088 10.852 20.036", "P 4.177 7.235 20.036", "P 6.265 -3.617 20.036", "P 8.354 7.235 20.036", "P 10.442 -3.617 20.036"]}, "run_times": ["r²SCAN relaxation of the perfect crystal, in the DFT code (2 atoms): 7 s on 8 vCPUs (AMD EPYC).", "r²SCAN relaxation and single point of the perfect alloy, in the DFT code (144 atoms): 238 s on 16 vCPUs (Intel Xeon).", "r²SCAN relaxation and single point of the alloy, slipped on one plane, in the DFT code (144 atoms): 584 s on 16 vCPUs (Intel Xeon).", "HSE06 single points on r²SCAN's structures, in the DFT code (144 atoms): 960 s on 32 vCPUs (AMD EPYC 9755).", "PBEsol search for the perfect crystal's volume, in the DFT code (2 atoms): 4 s on 8 vCPUs (AMD EPYC).", "PBEsol single points on r²SCAN's structures, in the DFT code, 2 runs (144 atoms): 100 to 165 s each on 16 vCPUs (Intel Xeon)."]}